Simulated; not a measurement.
{"formula": "Sr2YZn4Si4", "space_group": "Immm", "property": "plasma frequency and Fermi velocity", "method": {"name": "r²SCAN", "program": "The DFT code and BoltzTraP2 26.3.1", "known_error": "In our tests on 28 metals, its plasma frequencies missed the measured ones by 13% in the median and were mostly too high, most of all in the magnets Fe and FeSn, at 1.7 and 2.6 times the measured."}, "notes": ["BoltzTraP2 interpolated the bands from 3338 irreducible k-points. The sums over the Fermi surface are at 300 K, without spin–orbit coupling. The plasma frequency is Drude's, unscreened. All electrons are taken to have one mean free path λ, which isn't calculated. Correlations that make electrons heavier are left out."], "values": {"plasma_frequency_eV": 3.5, "rms_fermi_velocity_1e5_m_per_s": 4.98, "resistivity_times_mean_free_path_1e-16_ohm_m2": 21.7, "lowest_plasma_frequency_eV": 1.94, "highest_plasma_frequency_eV": 4.13, "resistivity_times_mean_free_path_along_best_axis_1e-16_ohm_m2": 16.5, "resistivity_times_mean_free_path_along_worst_axis_1e-16_ohm_m2": 56.8}, "structure": {"cell": {"a": 4.191, "b": 4.256, "c": 24.929}, "sites": [["Sr", "4i", 0, 0, 0.1465], ["Y", "2b", 0, 0.5, 0.5], ["Zn", "4i", 0, 0, 0.4063], ["Zn", "4j", 0.5, 0, 0.2502], ["Si", "4i", 0, 0, 0.3073], ["Si", "4j", 0.5, 0, 0.4536]], "relaxed_in": "r²SCAN", "starting_structure": "a calculated one from the Open Quantum Materials Database"}, "ground_state": {"method": "r²SCAN", "program": "dft", "energy_above_hull_meV_per_atom": 20, "magnetic_order": "none"}, "notes_on_the_results": {"notes": ["The plasma frequency is 4.13 eV along a, 3.99 along b and 1.94 along c, with a root mean square of 3.50. On their own k-mesh, these sums have 0.38 states per eV and atom at the Fermi level.", "The resistivity times λ is 16.5 × 10⁻¹⁶ Ω m² along b, 16.6 along a and 56.8 along c, with a harmonic mean of 21.7."]}, "run_times": {"this_property": ["r²SCAN single point with band energies, 10 runs (11 atoms, 200 k-points): from 8 s (bands at 75 k-points) to 37 s (bands at 1,669 k-points) on 16 vCPUs (AMD EPYC), summing to 3.4 min.", "BoltzTraP2, band interpolation and Boltzmann transport, 4 runs (11 atoms, 4 bands): from 3 s (75 irreducible k-points) to 7 s (1,149 irreducible k-points) on 4 vCPUs (AMD EPYC), summing to 17 s.", "BoltzTraP2, band interpolation and Boltzmann transport (11 atoms, 4 bands, 3,338 irreducible k-points): 33 s on 32 vCPUs (AMD EPYC).", "Together these used 73 vCPU-minutes."]}}